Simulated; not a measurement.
{"material": "amorphous Al₂Zn₂O₅ on monolayer MoS₂", "family": "amorphous insulators on monolayer channels", "design": {"channel": "MoS2", "host": "Zn", "guest": "Al", "share": 0.5, "nitrogen": 0}, "what": "one periodic stack of amorphous Al₂Zn₂O₅ and monolayer MoS₂, with two interfaces", "formula": "Al32Mo12Zn32H8O84S24", "method": "A stack is periodic, with one perfect trigonal prismatic sheet of 12 formula units between the two faces of a film of the insulator. The film was melted and quenched alone by the learned potential PET-MAD, with every mass set to 25 u, and four hydrogens on each face, which extra anions balance (two H₂O in an oxide). Restraints kept it within 21 Å, the anions apart, and each hydrogen on an anion near its face. That potential, with D3's dispersion, laid the sheet on the film and set the stack's height. Then r²SCAN+rVV10 relaxed its atoms for up to about eight steps at Γ, and r²SCAN at one other k-point lined up the sheet and the film's middle by the potentials at their atoms. The insulator's edges are medians over 6 cells of the glass alone, which PET-MAD quenched and r²SCAN relaxed. They are from PBE0 with 1/ε∞ of exact exchange, in one snapshot of PET-MAD's zero-point and 300 K vibrations. The sheet is cut from the 2H crystal, as r²SCAN+rVV10 relaxes that. Its edges are the free sheet's in HSE06, each moved as spin–orbit coupling moves r²SCAN's. The code is our DFT code, but for the crystal, the spin–orbit shifts and the glass's ε∞, which are VASP's.", "check_against_measurements": {"summary": "This method failed its check, against 20 barriers for holes by photoemission on MoS₂ and WS₂ of one or more layers. A change of insulator was 1.31 eV off (root mean square), where 0.5 was allowed and predicting no change gives 1.28. The values were 1.0 eV off, and the worst, one each of TiO₂ and ZnO, 2.5 eV. Three changes of channel on silica were 0.95 eV off, against 0.57. Six conduction edges by internal photoemission were from 0.4 eV too low to 1.4 eV too high. These figures are from before hydrogen was tethered to the anions in the melt. The channel's gap, which the barrier for electrons subtracts, is unchecked, as are the density, the permittivity and the bonds.", "properties": {}}, "caveats": ["The barriers rest on the dipoles of the film's faces, which the potential and the assumed amount of hydrogen set, and the standard errors leave that out. The potential feels no long-range field, and nothing keeps a film unpolarised. So a stack's barriers are for the film's middle, between faces whose own can differ by 2 eV. An insulator that is grown on a sheet may meet it quite differently, and its screening of the sheet's gap isn't included.", "A stack has a gap if r²SCAN gives it over 0.3 eV at its one k-point. The others are averaged in, and the mean is unsound if they are the majority.", "By our own rule, a cell is partly crystallised if its cations' strongest Bragg peak is over half a perfect crystal's. Glassy ones have 0.15 to 0.4 of it, and some lie between.", "The hybrid's gaps of these glasses can miss those of real films by about 2 eV either way. Silica's is 9.9 eV against a measured 8.9 (Afanas'ev and Stesmans, 2000).", "The quick quench leaves defects in some films, such as molecules of water, or silicon with under four anions."], "against_photoemission": "This very pair wasn't compared. In the check's Al₂O₃ on monolayer MoS₂, the insulator's conduction edge over the channel's valence edge is 0.31 eV above one group's measured value, and the barrier for holes is 0.61 eV below one group's measured value. In the check's Al₂O₃ on multilayer MoS₂, the barrier for holes is within 0.1 eV of the median of 2 series of measurements (whose values span 0.0 eV). In the check's Al₀.₅₇Hf₀.₄₃O₁.₇₂ on multilayer MoS₂, the barrier for holes is 0.18 eV below one group's measured value. In the check's Al₀.₇₁Hf₀.₂₉O₁.₆₅ on multilayer MoS₂, the barrier for holes is 0.25 eV below one group's measured value. In the check's ZnO on multilayer MoS₂, the barrier for holes is 2.50 eV below one group's measured value. This design may miss by another amount.", "this_stack": {"electron_barrier_ev": 1.549, "hole_barrier_ev": 1.66, "r2scan_gap_at_one_k_point_ev": 1.715}, "mean_of_all_stacks": {"electron_barrier_ev": 1.487, "hole_barrier_ev": 1.724, "percent_with_a_gap": 100.0}, "partly_crystallised": false, "strongest_bragg_peak_of_the_cations": 0.2, "closest_pair_across_without_hydrogen": {"atoms": "S–O", "angstrom": 3.17}, "hydrogens_on_no_anion": 0, "oxygens_with_two_or_more_hydrogens": 0, "quench_ps": 15.6, "structure_from_learned_potential": {"lattice_angstrom": [[11.0, 0.0, 0.0], [-5.5, 9.526, 0.0], [0.0, 0.0, 27.536]], "sites_fractional": [["Mo", 0.1814, 0.6799, 0.0551], ["S", 0.8466, 0.3435, 0.9996], ["S", 0.848, 0.3438, 0.1127], ["Mo", 0.3481, 0.0109, 0.0563], ["S", 0.0139, 0.6785, 0.9999], ["S", 0.0153, 0.6777, 0.1127], ["Mo", 0.1801, 0.1754, 0.0566], ["S", 0.8474, 0.8433, 0.0001], ["S", 0.8474, 0.8439, 0.1129], ["Mo", 0.3495, 0.512, 0.0557], ["S", 0.0147, 0.1758, 0.9997], ["S", 0.014, 0.1776, 0.1127], ["Mo", 0.5144, 0.8438, 0.0558], ["S", 0.1821, 0.5116, 0.9991], ["S", 0.182, 0.5141, 0.1099], ["Mo", 0.516, 0.3437, 0.0572], ["S", 0.1811, 0.0105, 0.9999], ["S", 0.1811, 0.0101, 0.113], ["Mo", 0.6808, 0.677, 0.0566], ["S", 0.3489, 0.3421, 0.0014], ["S", 0.347, 0.3444, 0.1127], ["Mo", 0.8476, 0.0101, 0.0563], ["S", 0.5159, 0.6775, 0.9993], ["S", 0.5142, 0.678, 0.1126], ["Mo", 0.681, 0.1766, 0.0564], ["S", 0.3488, 0.8459, 0.9991], ["S", 0.3474, 0.8436, 0.1122], ["Mo", 0.8478, 0.5107, 0.0565], ["S", 0.5151, 0.178, 0.0002], ["S", 0.515, 0.1765, 0.1132], ["Mo", 0.0146, 0.844, 0.0564], ["S", 0.6804, 0.5104, 0.0004], ["S", 0.6822, 0.5118, 0.1135], ["Mo", 0.0137, 0.3431, 0.0554], ["S", 0.6817, 0.0108, 0.9997], ["S", 0.6808, 0.01, 0.1126], ["O", 0.5156, 0.0159, 0.6802], ["O", 0.079, 0.778, 0.8673], ["Zn", 0.5491, 0.7824, 0.5868], ["Al", 0.0387, 0.4792, 0.5679], ["O", 0.6529, 0.3683, 0.4787], ["Al", 0.3703, 0.565, 0.3284], ["O", 0.5917, 0.4464, 0.8519], ["O", 0.9129, 0.1491, 0.666], ["Zn", 0.1791, 0.7048, 0.3544], ["O", 0.7692, 0.6562, 0.4047], ["Zn", 0.5768, 0.114, 0.829], ["O", 0.1364, 0.2454, 0.4621], ["Zn", 0.8895, 0.4018, 0.3695], ["O", 0.1797, 0.2559, 0.3605], ["Al", 0.0803, 0.5196, 0.2546], ["O", 0.2381, 0.641, 0.8348], ["O", 0.6094, 0.8457, 0.4236], ["Zn", 0.1451, 0.3379, 0.7526], ["O", 0.3065, 0.4377, 0.8029], ["O", 0.394, 0.8619, 0.5957], ["O", 0.0102, 0.4007, 0.7405], ["Al", 0.3275, 0.3097, 0.4669], ["Al", 0.0666, 0.771, 0.5261], ["Zn", 0.0542, 0.5853, 0.8629], ["Zn", 0.7961, 0.4865, 0.6392], ["Al", 0.3294, 0.4687, 0.5406], ["Zn", 0.8268, 0.3704, 0.75], ["O", 0.1585, 0.8185, 0.6511], ["Zn", 0.6159, 0.6311, 0.8504], ["O", 0.4403, 0.4454, 0.3202], ["Al", 0.9656, 0.0492, 0.6995], ["Zn", 0.7827, 0.8299, 0.4271], ["O", 0.6891, 0.4417, 0.5787], ["Al", 0.6636, 0.7702, 0.2774], ["O", 0.3056, 0.4822, 0.7106], ["O", 0.6794, 0.1963, 0.2668], ["O", 0.8759, 0.3722, 0.5354], ["O", 0.7056, 0.2708, 0.8698], ["Al", 0.7737, 0.189, 0.5398], ["O", 0.4392, 0.9103, 0.2363], ["O", 0.6965, 0.1021, 0.4863], ["O", 0.0916, 0.1407, 0.7462], ["Al", 0.7744, 0.4584, 0.5239], ["Al", 0.2722, 0.9294, 0.4501], ["O", 0.0729, 0.853, 0.4653], ["O", 0.2716, 0.1132, 0.4589], ["O", 0.3305, 0.111, 0.7239], ["O", 0.7494, 0.8936, 0.6055], ["Zn", 0.2471, 0.937, 0.8469], ["O", 0.2668, 0.928, 0.5239], ["O", 0.6951, 0.3226, 0.3846], ["O", 0.9317, 0.4921, 0.2204], ["O", 0.975, 0.6093, 0.3704], ["O", 0.4008, 0.1705, 0.3388], ["Zn", 0.7528, 0.7734, 0.7655], ["O", 0.3154, 0.3898, 0.8924], ["Al", 0.2278, 0.7316, 0.6202], ["Zn", 0.5155, 0.8602, 0.708], ["Al", 0.3389, 0.8141, 0.5289], ["O", 0.9697, 0.0108, 0.4178], ["Al", 0.394, 0.0219, 0.3657], ["O", 0.2291, 0.8847, 0.3825], ["O", 0.5082, 0.9873, 0.3304], ["Zn", 0.0749, 0.4754, 0.6801], ["O", 0.6693, 0.1129, 0.5941], ["O", 0.1511, 0.4135, 0.5538], ["Zn", 0.9424, 0.6696, 0.4343], ["Zn", 0.5877, 0.4664, 0.7057], ["O", 0.8933, 0.1427, 0.5611], ["O", 0.5287, 0.728, 0.665], ["O", 0.466, 0.4376, 0.652], ["Al", 0.0486, 0.1924, 0.4066], ["Al", 0.4159, 0.5711, 0.7589], ["Al", 0.5896, 0.0114, 0.271], ["O", 0.4528, 0.0359, 0.4265], ["O", 0.8069, 0.754, 0.8282], ["O", 0.8844, 0.5507, 0.8099], ["O", 0.3123, 0.6371, 0.3757], ["O", 0.1809, 0.6913, 0.2811], ["O", 0.0972, 0.434, 0.8818], ["O", 0.9188, 0.6134, 0.5019], ["O", 0.0774, 0.0497, 0.5308], ["O", 0.5039, 0.8258, 0.5213], ["O", 0.9523, 0.3941, 0.3], ["O", 0.9729, 0.4907, 0.6248], ["Al", 0.2776, 0.5093, 0.8586], ["O", 0.0407, 0.1906, 0.275], ["Zn", 0.2503, 0.0356, 0.6628], ["Zn", 0.4962, 0.3538, 0.5965], ["O", 0.5833, 0.587, 0.7547], ["Zn", 0.3435, 0.6401, 0.4452], ["O", 0.8324, 0.8172, 0.3047], ["Al", 0.8086, 0.075, 0.617], ["O", 0.9648, 0.2727, 0.3784], ["O", 0.4287, 0.9364, 0.8421], ["Al", 0.4961, 0.0387, 0.6184], ["Zn", 0.9064, 0.0084, 0.2846], ["O", 0.4692, 0.6707, 0.8602], ["Al", 0.6459, 0.9198, 0.4821], ["O", 0.7098, 0.9478, 0.2655], ["Al", 0.1944, 0.0645, 0.7676], ["O", 0.0475, 0.9813, 0.66], ["Zn", 0.8667, 0.6907, 0.3402], ["O", 0.8343, 0.6779, 0.6611], ["O", 0.5226, 0.7226, 0.3167], ["O", 0.6939, 0.3747, 0.6972], ["O", 0.3942, 0.3375, 0.2316], ["O", 0.3984, 0.1281, 0.6079], ["Al", 0.0858, 0.0255, 0.4664], ["O", 0.15, 0.4465, 0.2108], ["Zn", 0.5165, 0.8423, 0.3673], ["O", 0.2116, 0.4636, 0.2968], ["Zn", 0.3909, 0.3169, 0.8425], ["O", 0.4277, 0.5809, 0.5855], ["Zn", 0.6388, 0.4574, 0.4192], ["Al", 0.5468, 0.4671, 0.2664], ["O", 0.4353, 0.3649, 0.4145], ["Zn", 0.0708, 0.2227, 0.5314], ["Al", 0.3555, 0.2943, 0.3587], ["O", 0.6572, 0.2126, 0.7736], ["O", 0.7772, 0.8782, 0.4961], ["Zn", 0.7203, 0.7644, 0.6631], ["O", 0.2909, 0.1244, 0.8237], ["O", 0.0785, 0.8841, 0.7787], ["Al", 0.9639, 0.7476, 0.8177], ["Al", 0.3868, 0.5512, 0.6518], ["O", 0.351, 0.3132, 0.5355], ["Al", 0.7517, 0.4494, 0.8544], ["Al", 0.8045, 0.3765, 0.2592], ["Zn", 0.8831, 0.902, 0.5533], ["Al", 0.0618, 0.3114, 0.3219], ["O", 0.1555, 0.6738, 0.5575], ["Al", 0.9965, 0.8098, 0.6388], ["O", 0.2769, 0.7629, 0.4672], ["Al", 0.4097, 0.7729, 0.827], ["Zn", 0.2767, 0.1009, 0.5473], ["O", 0.611, 0.628, 0.2406], ["Zn", 0.6005, 0.2566, 0.3227], ["Zn", 0.5301, 0.1726, 0.7212], ["O", 0.8635, 0.5229, 0.9059], ["O", 0.244, 0.596, 0.644], ["O", 0.9826, 0.8029, 0.5748], ["O", 0.8021, 0.9033, 0.7173], ["O", 0.6837, 0.4326, 0.2822], ["Zn", 0.6207, 0.1991, 0.4452], ["O", 0.46, 0.7537, 0.7671], ["Zn", 0.2152, 0.3308, 0.2419], ["O", 0.362, 0.5006, 0.4787], ["H", 0.2636, 0.7669, 0.2647], ["H", 0.4441, 0.8969, 0.2021], ["H", 0.4079, 0.3307, 0.1972], ["H", 0.0937, 0.4175, 0.1818], ["H", 0.3419, 0.3951, 0.9259], ["H", 0.8903, 0.6153, 0.9177], ["H", 0.0536, 0.3573, 0.9042], ["H", 0.7201, 0.2617, 0.9038]]}, "structure_after_r2scan": {"lattice_angstrom": [[11.0, 0.0, 0.0], [-5.5, 9.526, 0.0], [0.0, 0.0, 27.536]], "sites_fractional": [["Mo", 0.3026, 0.759, 0.0529], ["S", 0.9695, 0.4261, 0.9966], ["S", 0.9695, 0.4259, 0.1093], ["Mo", 0.4695, 0.093, 0.0532], ["S", 0.1358, 0.7591, 0.9963], ["S", 0.1366, 0.7591, 0.11], ["Mo", 0.3028, 0.2589, 0.0532], ["S", 0.9692, 0.9258, 0.9969], ["S", 0.9701, 0.9259, 0.1104], ["Mo", 0.47, 0.5936, 0.0533], ["S", 0.1353, 0.2581, 0.9968], ["S", 0.1371, 0.2599, 0.1102], ["Mo", 0.6363, 0.9259, 0.0533], ["S", 0.3032, 0.5925, 0.996], ["S", 0.3037, 0.5936, 0.1097], ["Mo", 0.6379, 0.4267, 0.0536], ["S", 0.3027, 0.0925, 0.9963], ["S", 0.303, 0.0925, 0.11], ["Mo", 0.8027, 0.7594, 0.0539], ["S", 0.4712, 0.4264, 0.9972], ["S", 0.4699, 0.4262, 0.1099], ["Mo", 0.9695, 0.0925, 0.0538], ["S", 0.6369, 0.7596, 0.9965], ["S", 0.6357, 0.7595, 0.1104], ["Mo", 0.803, 0.2589, 0.0533], ["S", 0.4698, 0.9263, 0.9964], ["S", 0.469, 0.9258, 0.1097], ["Mo", 0.9696, 0.5932, 0.0534], ["S", 0.6369, 0.2599, 0.9968], ["S", 0.6367, 0.2592, 0.1102], ["Mo", 0.1364, 0.9258, 0.0533], ["S", 0.8032, 0.5942, 0.997], ["S", 0.8037, 0.593, 0.1107], ["Mo", 0.1369, 0.4263, 0.053], ["S", 0.8033, 0.0924, 0.9967], ["S", 0.8025, 0.0923, 0.1103], ["O", 0.4935, 0.0047, 0.6851], ["O", 0.0358, 0.7323, 0.8662], ["Zn", 0.521, 0.7644, 0.5891], ["Al", 0.0112, 0.4632, 0.568], ["O", 0.6259, 0.3548, 0.479], ["Al", 0.3436, 0.5508, 0.329], ["O", 0.5558, 0.409, 0.852], ["O", 0.8927, 0.1354, 0.6667], ["Zn", 0.1537, 0.6899, 0.3558], ["O", 0.744, 0.6427, 0.4057], ["Zn", 0.5217, 0.0857, 0.8276], ["O", 0.11, 0.2284, 0.462], ["Zn", 0.8625, 0.3865, 0.3696], ["O", 0.1509, 0.239, 0.3599], ["Al", 0.055, 0.5076, 0.2547], ["O", 0.2066, 0.6085, 0.84], ["O", 0.5733, 0.8216, 0.4268], ["Zn", 0.1129, 0.3129, 0.7541], ["O", 0.2737, 0.4073, 0.8038], ["O", 0.3661, 0.846, 0.5993], ["O", 0.9777, 0.3734, 0.7402], ["Al", 0.3018, 0.2941, 0.4674], ["Al", 0.0407, 0.7572, 0.5279], ["Zn", 0.0227, 0.5457, 0.8687], ["Zn", 0.7693, 0.4688, 0.6388], ["Al", 0.3027, 0.4527, 0.5413], ["Zn", 0.8077, 0.377, 0.7489], ["O", 0.1296, 0.7985, 0.6534], ["Zn", 0.5865, 0.5936, 0.8438], ["O", 0.4111, 0.4291, 0.3197], ["Al", 0.9382, 0.0309, 0.7009], ["Zn", 0.7537, 0.8129, 0.4297], ["O", 0.661, 0.4248, 0.579], ["Al", 0.6401, 0.757, 0.2791], ["O", 0.2754, 0.4556, 0.7111], ["O", 0.6543, 0.1814, 0.2679], ["O", 0.8475, 0.3557, 0.5356], ["O", 0.655, 0.2154, 0.8732], ["Al", 0.7441, 0.1724, 0.5418], ["O", 0.4147, 0.8949, 0.2378], ["O", 0.6654, 0.0843, 0.4885], ["O", 0.0608, 0.1147, 0.7489], ["Al", 0.7474, 0.4432, 0.5243], ["Al", 0.2465, 0.9152, 0.4514], ["O", 0.0466, 0.8379, 0.4667], ["O", 0.245, 0.0969, 0.4592], ["O", 0.3044, 0.0914, 0.7269], ["O", 0.7228, 0.878, 0.6073], ["Zn", 0.2007, 0.8925, 0.8429], ["O", 0.2393, 0.9129, 0.5259], ["O", 0.6683, 0.3088, 0.3848], ["O", 0.9048, 0.4756, 0.22], ["O", 0.9492, 0.5955, 0.3717], ["O", 0.3741, 0.1549, 0.3392], ["Zn", 0.7268, 0.7608, 0.7665], ["O", 0.3, 0.3679, 0.8972], ["Al", 0.1996, 0.7119, 0.6226], ["Zn", 0.4802, 0.8375, 0.7095], ["Al", 0.3107, 0.7987, 0.5313], ["O", 0.9409, 0.9944, 0.419], ["Al", 0.3677, 0.0072, 0.3668], ["O", 0.2028, 0.8701, 0.3837], ["O", 0.4826, 0.9721, 0.3317], ["Zn", 0.046, 0.4455, 0.6795], ["O", 0.6421, 0.0965, 0.5969], ["O", 0.1239, 0.3983, 0.5535], ["Zn", 0.917, 0.6546, 0.4358], ["Zn", 0.5674, 0.4552, 0.707], ["O", 0.8657, 0.1278, 0.5624], ["O", 0.5001, 0.7097, 0.6664], ["O", 0.4445, 0.423, 0.6535], ["Al", 0.0207, 0.1761, 0.4065], ["Al", 0.383, 0.5432, 0.7601], ["Al", 0.5652, 0.9969, 0.2726], ["O", 0.4271, 0.0213, 0.4274], ["O", 0.7788, 0.7293, 0.827], ["O", 0.8379, 0.5179, 0.8014], ["O", 0.2852, 0.6204, 0.3768], ["O", 0.1513, 0.6788, 0.282], ["O", 0.0741, 0.3958, 0.8852], ["O", 0.8935, 0.5989, 0.5036], ["O", 0.0499, 0.0339, 0.5315], ["O", 0.4745, 0.8083, 0.5242], ["O", 0.9263, 0.3819, 0.3001], ["O", 0.9455, 0.4718, 0.6252], ["Al", 0.2535, 0.4794, 0.8609], ["O", 0.014, 0.1803, 0.273], ["Zn", 0.2237, 0.0157, 0.6657], ["Zn", 0.4683, 0.3375, 0.5974], ["O", 0.5548, 0.5677, 0.7576], ["Zn", 0.3278, 0.6323, 0.4468], ["O", 0.8107, 0.8056, 0.3052], ["Al", 0.7834, 0.0598, 0.6186], ["O", 0.9368, 0.2561, 0.3778], ["O", 0.3867, 0.9029, 0.8381], ["Al", 0.4699, 0.0229, 0.6225], ["Zn", 0.8843, 0.9959, 0.2836], ["O", 0.4428, 0.6403, 0.8583], ["Al", 0.6151, 0.9023, 0.4845], ["O", 0.6856, 0.9341, 0.2669], ["Al", 0.1635, 0.0376, 0.7693], ["O", 0.0205, 0.9621, 0.6624], ["Zn", 0.8454, 0.6824, 0.3423], ["O", 0.805, 0.6589, 0.6633], ["O", 0.4994, 0.7073, 0.319], ["O", 0.6669, 0.3554, 0.697], ["O", 0.3667, 0.3294, 0.2295], ["O", 0.3712, 0.1111, 0.6108], ["Al", 0.0596, 0.0109, 0.4671], ["O", 0.1336, 0.4486, 0.2085], ["Zn", 0.4905, 0.8276, 0.3689], ["O", 0.1849, 0.4515, 0.2963], ["Zn", 0.3573, 0.2829, 0.8432], ["O", 0.4011, 0.5621, 0.5868], ["Zn", 0.6117, 0.4429, 0.4191], ["Al", 0.519, 0.4534, 0.2661], ["O", 0.4075, 0.3491, 0.4144], ["Zn", 0.0416, 0.2065, 0.5314], ["Al", 0.3274, 0.2783, 0.3586], ["O", 0.6229, 0.2428, 0.7862], ["O", 0.7472, 0.8617, 0.498], ["Zn", 0.6921, 0.7476, 0.6641], ["O", 0.2557, 0.0908, 0.826], ["O", 0.0525, 0.8541, 0.7799], ["Al", 0.9266, 0.7079, 0.8153], ["Al", 0.3599, 0.5318, 0.6531], ["O", 0.3226, 0.2954, 0.5366], ["Al", 0.6999, 0.3824, 0.8417], ["Al", 0.7776, 0.3619, 0.2593], ["Zn", 0.8555, 0.8853, 0.5547], ["Al", 0.0353, 0.2972, 0.3215], ["O", 0.1292, 0.6584, 0.5592], ["Al", 0.9684, 0.7909, 0.6409], ["O", 0.253, 0.7502, 0.4689], ["Al", 0.3758, 0.7409, 0.8276], ["Zn", 0.2482, 0.0844, 0.5502], ["O", 0.5851, 0.6159, 0.2414], ["Zn", 0.5735, 0.2425, 0.3229], ["Zn", 0.5084, 0.168, 0.7249], ["O", 0.8248, 0.4667, 0.8949], ["O", 0.2162, 0.5753, 0.6453], ["O", 0.9558, 0.7872, 0.5768], ["O", 0.7715, 0.8877, 0.718], ["O", 0.6536, 0.4153, 0.281], ["Zn", 0.5937, 0.1851, 0.4461], ["O", 0.4196, 0.7231, 0.7669], ["Zn", 0.1884, 0.3237, 0.2402], ["O", 0.3379, 0.4852, 0.4795], ["H", 0.235, 0.754, 0.266], ["H", 0.4214, 0.8802, 0.2038], ["H", 0.3863, 0.3271, 0.1954], ["H", 0.0744, 0.4205, 0.18], ["H", 0.3811, 0.4138, 0.918], ["H", 0.8353, 0.5554, 0.905], ["H", 0.0321, 0.3135, 0.9053], ["H", 0.6597, 0.2196, 0.9081]]}, "definitions": "The barrier for holes is the channel's valence edge less the insulator's, and that for electrons is the insulator's conduction edge less the channel's. By our own rule, the glass's valence edge passes over one filled level for every 20 anions, which in oxides usually puts it 0.2 to 0.7 eV under the highest, and with nitrogen can put it further. Its conduction edge passes over up to as many empty levels that are spread over fewer than ten atoms.", "run_times": ["r²SCAN and HSE06 on the channel in our DFT code, 2 runs (3 to 12 atoms): 8 to 30 s each on 16 vCPUs (AMD EPYC, Intel Xeon).", "melt, quench and vibrations of the glass with PET-MAD, 6 runs (135 atoms): 1,698 to 4,208 s each on 4 vCPUs (AMD EPYC, Intel Xeon).", "r²SCAN relaxation of the glass in our DFT code, 6 runs (135 atoms): 118 to 865 s each on 16 vCPUs (AMD EPYC, Intel Xeon).", "levels of the glass in our DFT code, once with HSE06 and twice with dielectric-dependent PBE0, 6 runs (135 atoms): 339 to 530 s each on 16 vCPUs (AMD EPYC).", "melt and quench of the film with PET-MAD, 16 runs (156 atoms): 2,722 to 3,542 s each on 4 vCPUs (AMD EPYC).", "relaxation of the sheet on the film with PET-MAD and D3, 16 runs (192 atoms): 444 to 958 s each on 4 vCPUs (AMD EPYC).", "r²SCAN+rVV10 relaxation of the stack in our DFT code, 16 runs (192 atoms): 67 to 152 s each on 16 vCPUs (AMD EPYC, Intel Xeon)."]}